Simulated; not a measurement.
{"fragment": "Ir(CF3C(O)CC(CF3)O)", "formula": "IrC5O2F6", "face": "Ir(100)", "about": "Part of a network of reactions for the thermal atomic layer deposition of Ir on itself. The slab was cut from the crystal at rev-vdW-DF2's lattice (a = 3.859 Å), and is 7.7 Å thick, with its lowest 60% of atoms held. In rev-vdW-DF2 its surface energy is 22% above that of the lowest face that was tried, (111). In rev-vdW-DF2's tests of this slab with Cl, CO and an adatom, a finer k-mesh than the energies' moved an energy of adsorption by up to 0.009 eV (0.5%), a wider cell (where the site was the same) by 0.02 eV (0.9%), and more held layers by 0.06 eV (3.3%), where the percentages are of those energies' mean size. This face is as it was cut. A real clean Ir(100) takes on a denser, nearly hexagonal top layer, which many adsorbates undo, and which wasn't calculated.", "method": "Plane-wave PAW DFT. rev-vdW-DF2 made the structures and vibrations, from starts that learned potentials proposed, and r²SCAN+rVV10, optB88-vdW and RPBE are single points on those structures. optB88-vdW is close kin to rev-vdW-DF2, so their agreement shows little, and RPBE has no dispersion, so it binds large fragments too weakly. A star marks what is adsorbed. Each fragment is alone in its cell on a clean face, where a film that grows is crowded and rough. Energies are electronic, with no zero-point energy unless they say so. The slab is Ir125, with its lowest 75 atoms held, in a cell of 1.86 nm² by 25 Å, with a dipole correction. Its k-mesh is 2×2 shifted for structures and 3×3 shifted for energies, which are extrapolated from a Gaussian smearing of 0.2 eV. Each energy had a search for lower electronic states. rev-vdW-DF2's also tested for a magnet, and the other methods have spin only where it found one. Free molecules and solids were relaxed in rev-vdW-DF2 too, in cells and meshes of their own, and each method has one cutoff for them and the slab. Atoms count as bonded within 1.22 times the sum of their covalent radii plus 0.1 Å, and hollows of different stacking aren't told apart. Wavenumbers are with the slab held still, so by the reduced mass the stretch of a bond to one of its atoms is too low, by up to about half where that atom is much the lighter.", "search": "The learned potential PET-MAD relaxed 112 starts, which were made by docking it at random sites. It then tried 96 changes to the lowest. Another learned potential relaxed 144 more starts. DFT relaxed 4 of the proposed structures.", "known_errors": ["Against 9 binding energies of H, O and small molecules on Ru, Rh and Ir, derived from measurements, the mean absolute error was 0.33 eV (29% of the mean size) in rev-vdW-DF2, 0.49 (43%) in r²SCAN+rVV10, 0.33 (29%) in optB88-vdW and 0.29 (25%) in RPBE. In rev-vdW-DF2, all of them were too strong. RPBE's error is mostly that of NH₃ and two alkanes, which it binds too weakly or not at all. In rev-vdW-DF2, 7 differences between them of over 0.2 eV (0.61 on average) were 25% off, and 100% had the right sign. So rev-vdW-DF2 missed our pass mark (0.2 eV and 25%, with differences under 50% off and 85% right in sign). Trends between faces are barely tested. No measured case had a halogen, a precursor or a large ligand, or was on Mo or a compound.", "In all 26 whole reactions that were checked against tabulated enthalpies (of metal halides, carbonyls and RuO₄), all four methods put the way from the gaseous precursor to the film too far uphill, by a mean 1.6 to 1.9 eV a molecule (47% to 57% of the mean size). Their spread doesn't show this error, and how it's shared among the steps is unknown.", "A random 75 early fragments were searched again, about three times as hard and from another seed. In rev-vdW-DF2 that found a state over 0.1 eV lower (3% of a mean formation energy) in 6 of them, by at most 0.8 eV. The larger ones among them had had about 50 to 65 starts on PET-MAD, where later ones have 112."], "first_starts_that_became_something_else_on_PET-MAD": {"Ir(CF2C(O)CC(CF3)O)* + F*": 6, "Ir(CF3C(O)CC(CF)O)* + 2 F*": 3, "Ir* + CF3C(O)CC(CF3)O*": 2}, "formation_energy_eV": {"reaction": "Ir(solid) + 2 H2O(g) + 5 CH4(g) + 6 HF(g) → Ir(CF3C(O)CC(CF3)O)* + 15 H2(g)", "rev-vdW-DF2": 9.15, "r²SCAN+rVV10": 9.47, "optB88-vdW": 8.8, "RPBE": 12.34, "range": "3.54 eV, 36% of their mean size (0.67 eV without RPBE)", "signs": "agree"}, "in_rev-vdW-DF2": {"bonded": "Ir to 4 Ir; O to 2 Ir; C to 1 Ir; C to 2 Ir", "bonds_to_the_slab_Å": {"Ir1–Ir(s)": [2.48, 2.49, 2.63, 2.65], "O2–Ir(s)": [2.1, 2.2], "C3–Ir(s)": [2.23], "C4–Ir(s)": [2.08, 2.1]}, "own_bonds_Å": {"O2–C3": 1.39, "C3–C4": 1.45, "C4–C5": 1.45, "Ir1–O6": 2.04, "C5–O6": 1.27, "C5–C7": 1.55, "C7–F8": 1.35, "C7–F9": 1.35, "C7–F10": 1.35, "C3–C11": 1.54, "C11–F12": 1.35, "C11–F13": 1.35, "C11–F14": 1.35}, "bader_charge_e": -0.87, "bader_charges_e": {"Ir1": 0.23, "O2": -0.94, "C3": 0.47, "C4": -0.22, "C5": 0.82, "O6": -1.05, "C7": 1.79, "F8": -0.63, "F9": -0.61, "F10": -0.62, "C11": 1.78, "F12": -0.63, "F13": -0.61, "F14": -0.63}, "work_function_eV": {"clean": 5.81, "with_it": 5.86}, "d_band_centre_of_the_bonded_atoms_when_clean_eV": -2.03, "largest_move_of_a_slab_atom_Å": 0.2, "wavenumbers_cm-1": "36 49 51 59 69 86 96 111 131 151 165 172 184 218 251 277 333 388 404 457 466 487 493 511 574 587 609 645 683 685 750 805 998 1043 1070 1097 1113 1136 1158 1197 1278 1385", "poses_and_their_eV_above_it_on_the_structures_mesh": [["Ir to 4 Ir; O to 2 Ir; C to 1 Ir; C to 2 Ir", 0.0], ["Ir to 4 Ir; O to 1 Ir; C to 1 Ir; C to 2 Ir", 0.07], ["Ir to 4 Ir; O to 1 Ir; C to 1 Ir; C to 2 Ir", 0.17], ["Ir to 4 Ir; O to 1 Ir; C to 2 Ir", 0.32]], "structure_Å": "Ir1 0.00 0.00 1.68; O2 0.14 -6.26 1.60; C3 0.63 -5.00 1.92; C4 -0.08 -3.77 1.65; C5 -0.56 -2.84 2.65; O6 -0.27 -1.62 2.89; C7 -1.60 -3.38 3.67; F8 -1.91 -4.67 3.45; F9 -1.11 -3.27 4.92; F10 -2.73 -2.65 3.60; C11 1.52 -5.10 3.17; F12 2.52 -5.99 3.02; F13 0.78 -5.50 4.23; F14 2.06 -3.90 3.47; Ir(s) -1.46 -1.10 -0.01; Ir(s) -1.33 1.60 0.08; Ir(s) 1.48 -1.11 0.03; Ir(s) 1.38 1.59 0.07; Ir(s) -1.40 -6.58 0.07; Ir(s) 1.48 -6.64 0.04; Ir(s) 1.42 -3.83 0.19; Ir(s) -1.45 -3.82 0.09"}, "run_times": ["a search for a fragment's poses with the learned potential PET-MAD (139 atoms): 1,815 s on 16 vCPUs (Intel Xeon).", "relaxations with a learned potential, and not DFT (139 atoms): 46 s on one shared H100.", "rev-vdW-DF2 relaxation of a slab, 5 runs (125 to 139 atoms): 186 to 1,353 s each on 16 vCPUs (AMD EPYC, Intel Xeon).", "a run of the DFT code that needed more memory, 3 runs (125 to 139 atoms): 329 to 450 s each on 16 vCPUs (AMD EPYC, Intel Xeon).", "rev-vdW-DF2 single point on a slab, with a search for lower electronic states, 3 runs (125 to 139 atoms): 430 to 1,217 s each on 32 vCPUs (AMD EPYC, Intel Xeon).", "r²SCAN+rVV10 single point on a slab, with a search for lower electronic states, 2 runs (125 to 139 atoms): 405 to 897 s each on 16 vCPUs (AMD EPYC, Intel Xeon).", "optB88-vdW single point on a slab, with a search for lower electronic states, 2 runs (125 to 139 atoms): 155 to 320 s each on 16 vCPUs (AMD EPYC, Intel Xeon).", "RPBE single point on a slab, with a search for lower electronic states, 2 runs (125 to 139 atoms): 204 to 231 s each on 16 vCPUs (Intel Xeon).", "rev-vdW-DF2 single point on a slab, with a search for lower electronic states (125 atoms): 291 s on 16 vCPUs (Intel Xeon).", "rev-vdW-DF2 force constants of an adsorbate by finite differences in the DFT code, 3 runs (139 atoms): 2,308 to 3,100 s each on 16 vCPUs (Intel Xeon)."]}